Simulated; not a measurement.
{"formula": "La4CoCd", "space_group": "F-43m", "property": "phonon-limited electrical resistivity", "method": {"name": "An attempt at harmonic phonons and their coupling to the electrons by linear response in r²SCAN, without spin–orbit coupling", "program": "dft", "known_error": "In our tests, several metals that have been made had an imaginary phonon in PBEsol, and of the 48 that didn't, three had one in r²SCAN."}, "notes": ["The remaining notes are on the crystal's structure and ground state.", "r²SCAN puts the magnetic metals Cr, Fe and Co too low in energy beside many of their compounds, so one that has been made can seem unstable, most of all where that element is among its competing phases."], "structure": {"cell": {"a": 14.067}, "sites": [["La", "16e", 0.0953, 0.0953, 0.0953], ["La", "24f", 0.3087, 0, 0], ["La", "24g", 0.5606, 0.25, 0.25], ["Co", "16e", 0.8896, 0.8896, 0.8896], ["Cd", "16e", 0.3276, 0.3276, 0.3276]], "relaxed_in": "r²SCAN", "starting_structure": "a calculated one from the Materials Project"}, "values": {"resistivity_300K_microohm_cm": null}, "ground_state": {"method": "r²SCAN", "program": "dft", "energy_above_hull_meV_per_atom": 5, "magnetic_order": "none"}, "notes_on_the_results": {"notes": ["No value is given. In r²SCAN it has an imaginary harmonic phonon, of 3.6i meV at Γ. The crystal may distort, or be held by its atoms' own motion, or the functional may be wrong. A mode this small can also come from too few k-points. Over the three modes of that frequency, Co has 56% of the atoms' mean square displacement and La 44%. Of the mean square motion between Co and its nearest neighbours (La), 44% is along the bonds and the rest across them."]}, "run_times": {"this_property": ["r²SCAN single point, 2 runs (24 atoms): 18 s (16 k-points) and 95 s (5×5×5 k-mesh) on 4 vCPUs (Intel Xeon).", "r²SCAN relaxation (24 atoms, 4×4×4 k-mesh, 2 steps): 23 s on 16 vCPUs (Intel Xeon).", "r²SCAN DFPT electron–phonon coupling with its ground state, Boltzmann resistivity and Eliashberg equations, stopped early after an imaginary phonon (24 atoms, 32 k-points, 4-point q-mesh): 4.4 min on 60 vCPUs (Intel Xeon).", "Together these used 4.6 vCPU-hours."]}}